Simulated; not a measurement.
{"formula": "Rh4IrCu", "space_group": "C2/m", "property": "band gap", "method": {"name": "HSE06, without phonons or spin–orbit coupling", "program": "dft", "known_error": "In our tests HSE06 closed several narrow gaps, of up to 0.3 eV, and an optical one of 0.75 eV. A zero can also be false where the real crystal has a lower symmetry."}, "caution": "The crystal's structure or ground state is in some doubt; see the notes after the results.", "values": {"band_gap_eV": 0.0}, "structure": {"cell": {"a": 8.861, "b": 2.687, "c": 7.533, "beta": 115.17}, "sites": [["Rh", "4i", 0.3321, 0, 0.6635], ["Rh", "4i", 0.3354, 0, 0.1684], ["Ir", "2a", 0, 0, 0], ["Cu", "2c", 0, 0, 0.5]], "relaxed_in": "r²SCAN", "starting_structure": "a calculated one from the Alexandria database"}, "ground_state": {"method": "r²SCAN", "program": "dft", "energy_above_hull_meV_per_atom": 47, "band_gap_eV": 0.0, "band_gap_with_spin_orbit_eV": 0.0, "magnetic_order": "ferromagnetic", "kind_of_order_is_decided_in_this_method": false}, "notes_on_the_results": {"notes": ["Neither spin has a gap at the Fermi level in HSE06.", "The remaining notes are on the crystal's structure and ground state.", "The magnetic order is undecided, since the lowest states are too close to rank with confidence. DFT often gives a metal weak moments that the real one lacks, so this one's may not be real."]}, "run_times": {"this_property": ["HSE06 single point with band energies (6 atoms, 180 k-points, bands at 11 k-points, spin-polarised): 47 s on 16 vCPUs (AMD EPYC)."]}}